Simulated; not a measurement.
{"formula": "CaLa2Ag6", "space_group": "P6/mmm", "property": "Bader charges", "method": {"name": "r²SCAN, with Bader's analysis of the density", "program": "our DFT code", "known_error": "In our tests on over 100 crystals, our DFT code's and VASP's mean charges of an element differed by 0.01 e in the median, and by about 0.3 e at most, in perchlorates, where our DFT code's match a calculation with all the electrons."}, "notes": ["A Bader charge is not an oxidation state: in a salt it's usually smaller, and in an alloy it also counts how the atoms share the space.", "Our own script averages the atoms' charges, and gives any maximum of the density on a bond between two like atoms of a non-metal or metalloid to those atoms.", "Electrons between the atoms, as in an electride, count as an atom's unless the density has a maximum there."], "structure": {"cell": {"a": 8.269, "c": 3.706}, "sites": [["Ca", "1a", 0, 0, 0], ["La", "2c", "1/3", "2/3", 0], ["Ag", "6k", 0.3315, 0, 0.5]], "relaxed_in": "r²SCAN", "starting_structure": "a calculated one from the Alexandria database"}, "values": {"mean_charges_e": {"Ca": 1.41, "La": 1.47, "Ag": -0.72}, "mean_basin_volumes_Å3": {"Ca": 15.2, "La": 23.6, "Ag": 26.2}}, "ground_state": {"method": "r²SCAN", "program": "our DFT code", "energy_above_hull_meV_per_atom": 23, "magnetic_order": "none"}, "run_times": {"this_property": ["Our DFT code, r²SCAN single point with Bader charges (9 atoms, 504 k-points): 24 s on 4 vCPUs (AMD EPYC)."]}}